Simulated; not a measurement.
{"formula": "LaGaOSe2", "space_group": "Pca2_1", "property": "Seebeck coefficient against doping and temperature", "of": {"carriers": "holes"}, "method": {"name": "Boltzmann equation at a constant relaxation time, on HSE06's bands with spin–orbit coupling, as our own script fitted them to its levels and r²SCAN's", "program": "The DFT code and BoltzTraP2 26.3.1", "known_error": "In our only tests with gaps over 1 eV in r²SCAN, on three oxides and TiCoSb, whose gaps reach 2.2 eV, it fell short of all 14 measured coefficients, typically by a third. Our checks add no k-points between the lines that a note describes, so a value can occasionally be off by several times what they show, above all where many bands cross near an edge, as in a supercell."}, "notes": ["Each mass is that of one parabolic band with as many holes and the same conductivity or Seebeck coefficient.", "The values without an axis are for grains of all orientations side by side.", "While one sign of carrier conducts, the coefficient depends on how the relaxation time changes with energy, and not on its length. The second set of values has scattering in proportion to the density of states, which in doped crystals missed measurements by more, nearly always falling short, and sometimes had the wrong sign.", "Doping only moves the Fermi level in the static crystal's bands, which is crude at 10²¹ per cm³. Phonon drag and polarons are left out, and whether the crystal can be so doped or so heated isn't calculated.", "The remaining notes are on the crystal's structure and ground state.", "The gap in r²SCAN is typically 20 to 30% too narrow, by our tests."], "structure": {"cell": {"a": 6, "b": 12.294, "c": 5.978}, "sites": [["La", "4a", 0.0025, 0.0953, 0], ["Ga", "4a", 0.0787, 0.3985, 0.4099], ["O", "4a", 0.2507, 0.9986, 0.7469], ["Se", "4a", 0.0068, 0.7795, 1.0021], ["Se", "4a", 0.0279, 0.4155, 1.0062]], "relaxed_in": "r²SCAN", "starting_structure": "a calculated one from the Materials Project"}, "values": {"net_doping_per_cm3": [1e+18, 1e+19, 1e+20, 1e+21], "seebeck_coefficient_microvolt_per_K": {"300 K": [428, 237, 92, 45], "600 K": [544, 349, 176, 85], "900 K": [627, 430, 246, 118]}, "seebeck_coefficient_with_scattering_by_density_of_states_microvolt_per_K": {"300 K": [364, 173, 30, 12], "600 K": [460, 265, 89, 20], "900 K": [527, 330, 144, 33]}, "seebeck_coefficient_by_axis_microvolt_per_K": {"a": {"300 K": [425, 234, 91, 48], "600 K": [544, 349, 179, 89], "900 K": [631, 434, 251, 122]}, "b": {"300 K": [440, 248, 93, 25], "600 K": [538, 342, 159, 53], "900 K": [602, 404, 216, 83]}, "c": {"300 K": [425, 234, 93, 48], "600 K": [547, 352, 182, 91], "900 K": [634, 438, 255, 125]}}, "conductivity_over_relaxation_time_1e18_per_ohm_m_s": {"300 K": [0.041, 0.39, 2.9, 16], "600 K": [0.029, 0.28, 2.4, 15], "900 K": [0.022, 0.22, 2.0, 15]}, "conductivity_over_relaxation_time_by_axis_1e18_per_ohm_m_s": {"a": {"300 K": [0.051, 0.49, 3.6, 21], "600 K": [0.036, 0.35, 3.0, 20], "900 K": [0.028, 0.28, 2.6, 19]}, "b": {"300 K": [0.024, 0.23, 2.0, 6.8], "600 K": [0.018, 0.17, 1.5, 6.4], "900 K": [0.013, 0.12, 1.1, 5.9]}, "c": {"300 K": [0.047, 0.45, 3.3, 20], "600 K": [0.033, 0.33, 2.8, 19], "900 K": [0.026, 0.26, 2.4, 19]}}, "fermi_level_below_the_valence_band_top_eV": {"300 K": [-0.07, 0.0, 0.1, 0.31], "600 K": [-0.2, -0.08, 0.06, 0.29], "900 K": [-0.37, -0.19, 0.0, 0.27]}, "conductivity_mass_in_electron_masses": {"300 K": [0.69, 0.72, 0.96, 1.8], "600 K": [0.97, 0.99, 1.2, 1.8], "900 K": [1.3, 1.3, 1.4, 1.9]}, "seebeck_mass_in_electron_masses": {"300 K": [0.6, 0.61, 0.7, 1.5], "600 K": [0.74, 0.75, 0.84, 1.5], "900 K": [0.94, 0.94, 1.0, 1.5]}, "highest_power_factor_over_relaxation_time_1e10_W_per_m_K2_s": {"300 K": 3.2, "600 K": 11, "900 K": 20}, "doping_at_that_power_factor_per_cm3": {"300 K": 9e+20, "600 K": 1e+21, "900 K": 1e+21}, "seebeck_coefficient_at_that_power_factor_microvolt_per_K": {"300 K": 47, "600 K": 85, "900 K": 118}, "with_a_coefficient_of_at_least_100_microvolt_per_K": {"highest_power_factor_over_relaxation_time_1e10_W_per_m_K2_s": {"300 K": 2.7, "600 K": 9.8}, "doping_at_that_power_factor_per_cm3": {"300 K": 4e+19, "600 K": 6e+20}, "seebeck_coefficient_at_that_power_factor_microvolt_per_K": {"300 K": 138, "600 K": 101}}, "gap_of_these_bands_eV": 2.46}, "ground_state": {"method": "r²SCAN", "program": "dft", "energy_above_hull_meV_per_atom": 0, "magnetic_order": "none"}, "notes_on_the_results": {"notes": ["The bands are r²SCAN's, corrected by a fit to HSE06's own levels at 35 k-points. Near the edges the fit misses a point that is left out of it by about 5 meV, on average.", "The bands have a gap of 2.46 eV, against a gap of 1.94 eV in r²SCAN with spin–orbit coupling. HSE06 places f bands only roughly, so these results would be unreliable if the narrow f bands of La lay near a band edge, which this calculation doesn't tell.", "The sums count the calculated bands' states within 1.2 eV of the band edges, with BoltzTraP2's limit on the Fermi function's argument (fd._FD_XMAX) set to 60. For the second set, our script finds the mean squared velocity at each energy in bins of 0.005 meV, on up to eight randomly shifted k-meshes.", "BoltzTraP2 interpolated the bands from 279 k-points that symmetry leaves distinct, and misses further points near the edges by about 1 meV. The crystal's lattice planes lie up to 12.3 Å apart, so each k-point near a band edge was put on a line of 16 across the zone, at right angles to those planes. As a check, the sums were repeated with lines of half as many, and with a Fourier series that is smoother from one line to the next, each time with other random shifts. That changes the given tables of Seebeck coefficients and conductivities by 4% or less, with a coefficient's size taken as at least 86 μV/K and at most 500.", "The highest power factor is sought among the dopings of 10¹⁷ to 10²¹ per cm³ that give the coefficient the carriers' own sign, and leave the Fermi level within 0.5 eV of the gap. At 600 and 900 K it is still rising at one of those limits. At 300 and 600 K its coefficient is under 100 μV/K in size, so the carriers' own conduction of heat would leave a poor thermoelectric."]}, "run_times": {"this_property": ["r²SCAN+SOC single point with band energies, 4 runs (20 atoms, 24 k-points): from 35 s (bands at 5 k-points) to 94 s (bands at 51 k-points) on 16 vCPUs (AMD EPYC), summing to 4.1 min.", "Gaussian-process model of a hybrid's correction to the bands, 3 runs: 1 to 2 s each on 4 vCPUs (Intel Xeon), summing to 4 s.", "HSE06+SOC single point with band energies, 5 runs (20 atoms, 8 k-points, bands at 6 k-points, light settings): 2.3 to 3.4 min each on 32 vCPUs (AMD EPYC), summing to 15 min.", "r²SCAN+SOC single point with band energies, 4 runs (20 atoms, 24 k-points): from 2.8 min to 6.1 min (both of those: bands at 57 k-points) on 16 vCPUs (Intel Xeon), summing to 15 min.", "BoltzTraP2, band interpolation and Boltzmann transport, 3 runs (20 atoms, 24 bands): from 20 s (154 irreducible k-points) to 26 s (279 irreducible k-points) on 4 vCPUs (AMD EPYC), summing to 69 s.", "Together these used 13 vCPU-hours."]}}